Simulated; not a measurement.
{"formula": "CaIn2P2", "space_group": "P6_3/mmc", "property": "point defect", "of": {"defect": "Si on P's site"}, "method": {"name": "HSE06 supercell at one k-point, with the atoms held where r²SCAN left them after a search in PBEsol, and corrected for its size", "program": "VASP 6.6.1, with our DFT code for the band gap and the permittivities, and pydefect 0.10.1 for the correction", "known_error": "Only two deep acceptors' levels were checked, which were 0.06 and 0.13 eV deeper than measured."}, "notes": ["Charges from +1 to −1 were calculated, in a supercell of 70 atoms whose images lie 10.7 Å apart. There, at one mean-value k-point, away from Γ, VASP relaxed eight defect structures with PBEsol, and then, with r²SCAN, the best at each charge that the defect held. A relaxation stops, often at its first step in the second functional, once it is predicted to gain under 4 meV more in the first or 8 meV in the second, and that gain is counted. One that runs out of steps may have up to 50 meV left. The size correction (after Kumagai and Oba) uses a static permittivity of 15.9 to 19.5 by axis.", "Only the nearest neighbours are listed, so longer bonds may be left out.", "A shallow level's depth isn't the hybrid's own, since the model takes its mass and permittivity from the study in r²SCAN."], "values": {"host_band_gap_eV": 1.12, "stable_charges": [0, -1], "transition_levels": [{"charges": "0/-1", "above_valence_band_eV": 0.01, "below_conduction_band_eV": 1.11, "kind": "shallow acceptor"}]}, "structure": {"cell": {"a": 4.048, "c": 17.479}, "sites": [["Ca", "2a", 0, 0, 0], ["In", "4f", "1/3", "2/3", 0.1701], ["P", "4f", "1/3", "2/3", 0.6027]], "relaxed_in": "r²SCAN", "starting_structure": "a measured one from the Crystallography Open Database"}, "ground_state": {"method": "r²SCAN", "program": "our DFT code", "energy_above_hull_meV_per_atom": 0, "magnetic_order": "none"}, "notes_on_the_results": {"notes": ["VASP then ran HSE06 on two of the defect's structures and on the perfect cell, with the atoms held. Those are the states that were stable in r²SCAN or might become so, and the hybrid hasn't tested any other charge. The valence-band top is the perfect cell's highest level, moved by r²SCAN's step from its k-point to the true top, and the gap of 1.1 eV is HSE06's by our DFT code.", "As the Fermi level rises through the gap, the defect's charge goes from 0 to −1. (0/−1) is shallow: no deeper state of its hole was found, and a hydrogen-like model with a calculated band mass of 0.22 free-electron masses binds it by roughly 0.01 eV. No positive state was found to be stable in the gap.", "Counting from the valence-band top, the study from r²SCAN's energies, in the same gap, has (0/−1) shallow, about 0.01 eV from the valence-band top by a hydrogen-like model.", "At a charge of −1, it has 3 In at 2.59 Å and 3 Ca at 2.94 Å, where P had 3 In at 2.62 Å and 3 Ca at 2.95 Å.", "The remaining notes are on the crystal's structure and ground state.", "At its size, the gap in r²SCAN is typically 20 to 40% too narrow, by our tests, and can be under half the real one."]}, "run_times": {"this_property": ["Our DFT code, r²SCAN single point (10 atoms, 72 k-points): 11 s on 4 vCPUs (Intel Xeon Platinum 8488C).", "Our DFT code, HSE06 single point with band energies (10 atoms, 98 k-points, bands at 3 k-points): 84 s on 16 vCPUs (AMD EPYC).", "Our DFT code, r²SCAN single point with band energies (10 atoms, 98 k-points, bands at 4 k-points): 9 s on 4 vCPUs (AMD EPYC).", "Our DFT code, r²SCAN DFPT Γ-point phonons, permittivity and Born charges with their ground state (10 atoms, 128 k-points, further k-points of its own for the field's response): 95 s on 16 vCPUs (Intel Xeon).", "pydefect, finite-size charge corrections, 9 runs: 2 to 3 s each on 4 vCPUs, summing to 22 s.", "Its runs, timed or not, include those on the perfect crystal, and the semilocal search for the defect's structures."]}}